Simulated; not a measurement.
{"formula": "Rb6ICl5", "space_group": "C2/m", "property": "orbital make-up of the electronic states", "method": {"name": "r²SCAN+rVV10, with Löwdin's projections of the states", "program": "our DFT code", "known_error": "In our tests on 61 crystals, our DFT code and VASP agreed within 0.05 eV on a centre and 1 point on a share nine times in ten, but another choice of orbitals often changes a share by 10 to 60% of itself, and typically moves a centre by 0.1 eV, or by 0.3 for an early metal's d and 0.7 for a metal's p."}, "notes": ["Our DFT code projects the states on free atoms' orbitals, made orthogonal by Löwdin's method, and our own script averages over energy, so counts and shares are approximate.", "A shell's centre is the mean energy of the middle 80% of its filled states, over all its element's atoms, and its marks are the means around their 10% and 90% points. Its count includes its share of the bonds, so a formally empty shell has one too.", "Energies are from the valence-band top, and states are counted down to −17 eV. A shell may have gaps between its marks, so its centre is a mean and needn't be a level. Weight in a distant band can pull a mark far out, and the centre too.", "The shares of the highest filled and the lowest empty state are means over any states that are degenerate with them. Those within 0.3 eV can differ, since a flatter band nearby can outweigh that state.", "These states are calculated without spin–orbit coupling, which would split I 5p and Rb 4p.", "The remaining notes are on the crystal's structure and ground state.", "The gap of a halide in r²SCAN+rVV10 is typically 25 to 35% too narrow, by our tests.", "With spin–orbit coupling a gap in r²SCAN+rVV10 is usually too narrow, so it needn't be nearer the real one than the gap without."], "caution": "Some of these results are doubtful; see the notes after them.", "structure": {"cell": {"a": 8.19, "b": 14.171, "c": 8.18, "beta": 109.61}, "sites": [["Rb", "4i", 0.2654, 0, 0.7405], ["Rb", "8j", 0.2367, 0.3236, 0.7408], ["I", "2a", 0, 0, 0], ["Cl", "2d", 0, 0.5, 0.5], ["Cl", "4g", 0, 0.3325, 0], ["Cl", "4h", 0, 0.1612, 0.5]], "relaxed_in": "r²SCAN+rVV10", "starting_structure": "a calculated one from the Alexandria database"}, "values": {"filled_shells": {"Rb 4p": {"electrons_per_atom": 6.0, "centre_eV": -8.87, "lower_mark_eV": -9.0, "upper_mark_eV": -8.7}, "I 5p": {"electrons_per_atom": 5.7, "centre_eV": -0.1, "lower_mark_eV": -0.5, "upper_mark_eV": 0.0}, "Cl 3p": {"electrons_per_atom": 5.8, "centre_eV": -0.95, "lower_mark_eV": -1.2, "upper_mark_eV": -0.8}}, "shares_within_0.3_eV_of_the_valence_band_top_percent": {"I 5p": 87, "Cl 3p": 9, "the rest": 4}, "shares_within_0.3_eV_of_the_conduction_band_bottom_percent": {"Cl 3p": 1, "I 5p": 1, "the rest": 98}, "shares_of_the_highest_filled_state_percent": {"I 5p": 84, "Cl 3p": 13, "the rest": 3}, "shares_of_the_lowest_empty_state_percent": {"the rest": 100}}, "ground_state": {"method": "r²SCAN+rVV10", "program": "our DFT code", "energy_above_hull_meV_per_atom": 19, "magnetic_order": "none"}, "notes_on_the_results": {"notes": ["The highest energy at which Rb 4p holds most of the states is −8.61 eV, and the next band begins 7.15 eV above that.", "The rest of the states lies in shells that aren't named, such as most elements' outer s, or in no orbital, as between the atoms. At the conduction-band bottom it is so large that the named shells are a poor description. Most metals' empty p shells aren't projected on, so their neighbours' counts and shares take in part of that weight."]}, "run_times": {"this_property": ["Our DFT code, r²SCAN+rVV10 single point with density of states (12 atoms, 4×4×4 k-mesh, 8×8×8 k-mesh for the density of states): 60 s on 16 vCPUs (Intel Xeon)."]}}